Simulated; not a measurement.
{"formula": "Nb5N6", "space_group": "P6_3/mcm", "property": "electric field gradients and quadrupole couplings", "method": {"name": "r²SCAN", "program": "dft", "known_error": "In our tests on 74 crystals, 83 quadrupole couplings of various elements lay typically 10% from the measured ones, and within 25% four times in five, though small ones can be far off."}, "notes": ["The gradients are for atoms at rest. Vzz is the tensor's principal value of largest size. A coupling is the size of eQVzz/h, for the isotope's tabulated quadrupole moment Q (Stone, IAEA, INDC(NDS)-0833, 2021). A site's number counts its element's sites in the structure's order."], "caution": "Some of these results are doubtful; see the notes after them.", "structure": {"cell": {"a": 5.21, "c": 10.405}, "sites": [["Nb", "4d", "1/3", "2/3", 0], ["Nb", "6g", 0.3244, 0, 0.25], ["N", "12k", 0.3414, 0, 0.6221]], "relaxed_in": "r²SCAN", "starting_structure": "a measured one from the Crystallography Open Database"}, "values": {"sites": {"Nb1": {"Vzz_1e21_V_per_m2": -0.65, "asymmetry": 0.0, "Vzz_axis": "along c", "isotope": "93Nb", "quadrupole_coupling_size_MHz": 5.04, "highest_NQR_line_MHz": 0.841}, "Nb2": {"Vzz_1e21_V_per_m2": -3.78, "asymmetry": 0.28, "Vzz_axis": "at right angles to c", "isotope": "93Nb", "quadrupole_coupling_size_MHz": 29.2, "highest_NQR_line_MHz": 4.84}, "N": {"Vzz_1e21_V_per_m2": 0.81, "asymmetry": 0.64, "isotope": "14N", "quadrupole_coupling_size_MHz": 0.4, "highest_NQR_line_MHz": 0.364}}}, "ground_state": {"method": "r²SCAN", "program": "dft", "energy_above_hull_meV_per_atom": 0, "magnetic_order": "none"}, "notes_on_the_results": {"notes": ["At Nb1, a coarser mesh of k-points changes the gradient by 16%.", "By Löwdin's projections, Nb1's d orbitals hold 3.63 electrons, and dxy + dx²−y² − (dxz + dyz)/2 − dz² is 0.00, with z along the axis of Vzz; Nb2's d orbitals hold 3.86 electrons, and dxy + dx²−y² − (dxz + dyz)/2 − dz² is −0.12, with z along the axis of Vzz. These counts move charge from anions to cations, so they compare only between sites with like neighbours, and to about 0.03 electron. A positive imbalance makes Vzz more positive, but uneven p orbitals, which aren't counted, often outweigh it.", "At N, a coarser mesh of k-points may change the gradient by up to a quarter, or by 0.04 × 10²¹ V/m² where it is small."]}, "run_times": {"this_property": ["r²SCAN single point with electric field gradients, 2 runs (22 atoms): 8 s (500 k-points) and 15 s (864 k-points) on 16 vCPUs (AMD EPYC).", "r²SCAN single point (22 atoms, 500 k-points): 10 s on 16 vCPUs (Intel Xeon).", "Together these used 8.8 vCPU-minutes."]}}